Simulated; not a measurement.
{"formula": "MgZn2Se3", "space_group": "Cc", "property": "point defect", "of": {"defect": "Se on Zn's site", "site": ["Zn", "4a", 0.0019, 0.4172, 0.0005]}, "method": {"name": "r²SCAN supercell at one k-point, searched from several starting structures in PBEsol, corrected for its size, and set against HSE06's band edges", "program": "VASP 6.6.1, with our DFT code for the band edges and the permittivity, and pydefect 0.10.1 for the correction"}, "notes": ["The remaining notes are on the crystal's structure and ground state.", "The gap in r²SCAN is typically 20 to 30% too narrow, by our tests."], "caution": "Some of these results are doubtful; see the notes after them.", "values": {"host_band_gap_eV": 2.78, "stable_charges": [2, 1, 0, -1, -2], "transition_levels": [{"charges": "+2/+1", "above_valence_band_eV": 0.32, "below_conduction_band_eV": 2.46}, {"charges": "+1/0", "above_valence_band_eV": 0.7, "below_conduction_band_eV": 2.08}, {"charges": "0/-1", "above_valence_band_eV": 1.89, "below_conduction_band_eV": 0.89}, {"charges": "-1/-2", "above_valence_band_eV": 1.99, "below_conduction_band_eV": 0.79}], "formation_energy_with_fermi_level_at_valence_band_top_eV": {"+2": 0.77, "+1": 1.09, "0": 1.79, "-1": 3.69, "-2": 5.68}, "formation_energy_with_fermi_level_in_mid_gap_eV": 1.79, "growth_for_these_energies": {"favours_the_defect": "most", "chemical_potentials_from_elements_at_0_K_eV": {"Se": -0.03, "Zn": -1.67}, "in_equilibrium_with": ["the phases into which the crystal would decompose, in its place", "solid MgSe from the Materials Project", "solid ZnSe from the Materials Project", "solid MgSe₂ from the Materials Project"]}, "opposite_growth": {"chemical_potentials_from_elements_at_0_K_eV": {"Se": -1.7, "Zn": 0.0}, "in_equilibrium_with": ["the phases into which the crystal would decompose, in its place", "elemental Zn", "solid ZnSe from the Materials Project"], "adds_to_formation_energy_eV": 3.33}, "unpaired_electrons": {"+2": 0, "+1": 1, "0": 0, "-1": 1, "-2": 0}, "capture_of_a_carrier": {"charge_before": -1, "captures": "hole", "zero_phonon_line_eV": 1.89, "relaxation_energy_eV": 0.83, "mean_phonon_energy_meV": 15, "huang_rhys_factor": 56.1, "classical_barrier_to_nonradiative_capture_eV": 0.34, "emission_peak_if_radiative_eV": 1.06, "emission_width_at_300_K_eV": 0.49}}, "structure": {"cell": {"a": 7.051, "b": 12.238, "c": 7.042, "beta": 109.34}, "sites": [["Mg", "4a", 0, 0.0856, 0], ["Zn", "4a", 0.0007, 0.2527, 0.5005], ["Zn", "4a", 0.0019, 0.4172, 0.0005], ["Se", "4a", 0.37, 0.411, 0.1162], ["Se", "4a", 0.3714, 0.2432, 0.629], ["Se", "4a", 0.3861, 0.0824, 0.1296]], "relaxed_in": "r²SCAN", "starting_structure": "a calculated one from the Alexandria database"}, "ground_state": {"method": "r²SCAN", "program": "our DFT code", "energy_above_hull_meV_per_atom": 13, "magnetic_order": "none"}, "notes_on_the_results": {"notes": ["Charges from +4 to −2 were calculated, in a supercell of 48 atoms whose images lie 10.8 Å apart. There, at one mean-value k-point, away from Γ, VASP relaxed 30 defect structures with PBEsol, and then, with r²SCAN, the best at each charge that the defect held. A relaxation stops, often at its first step in the second functional, once it is predicted to gain under 4 meV more in the first or 8 meV in the second, and that gain is counted. One that runs out of steps may have up to 50 meV left. The size correction (after Kumagai and Oba) uses a static permittivity of 8.4 to 8.5 by axis. Of two sites it is on the one that is lowest at a charge of +4, by 0.02 eV in PBEsol. Its other charges were started only there, and on another site its levels may differ.", "Aligned by the mean electrostatic potential, HSE06's valence-band top lies 0.34 eV below r²SCAN's, and its conduction-band bottom 0.14 eV above r²SCAN's, whose gap is 2.31 eV with the supercell's settings. Unless it is said below, a deep level stays put while those edges move, so its depth changes by that edge's shift.", "At a charge of +2, it has 4 Se at 2.57 to 2.63 Å, where Zn had 4 Se at 2.46 Å. At a charge of +1, with one unpaired electron and 83% of the atoms' spin on two Se, it has 4 Se at 2.54 to 2.98 Å, where Zn had 4 Se at 2.46 Å, and lies 0.5 Å off the site. At a charge of 0, it has 3 Se at 2.52 to 2.66 Å, where Zn had 4 Se at 2.46 Å (of which 1 Se is now 3.41 Å away), and lies 0.9 Å off the site. At a charge of −1, with one unpaired electron and 54% of the atoms' spin on one Se, it has 3 Se at 2.44 to 2.98 Å and 1 Mg at 2.85 Å, where Zn had 4 Se at 2.46 Å (of which 1 Se is now 3.48 Å away), and lies 1.2 Å off the site, and one Se atom has moved 0.7 Å away from the defect's site. At a charge of −2, it has 2 Se at 2.45 to 2.85 Å and 2 Mg at 2.63 Å, where Zn had 4 Se at 2.46 Å (of which 2 Se are now 3.53 to 3.57 Å away), and lies 1.6 Å off the site, and one Se atom has moved 1.2 Å away from the defect's site.", "These energies put the crystal 13 meV per atom above its competing phases of other formulas, which is within the functional's error, so it is taken as level with them, which narrows the chemical potentials' range or fixes them.", "At a charge of −1 the defect can capture a hole from the valence-band top, which frees 1.89 eV. The atoms then move, by 8.0 amu^½ Å in mass-weighted distance, and give 0.83 eV to phonons, so the emission peaks at 1.06 eV. Of that relaxation, 0.11 eV is the correction for the cell's size, mostly for the ions' polarisation beyond it. The motion and its forces are only those within the cell. By the forces that set off that motion, the phonons' mean energy is 15 meV, and so the Huang–Rhys factor is 56. That makes the band 0.26 eV wide at half its height in the cold, and 0.49 eV at 300 K. The two states' parabolas cross 0.34 eV up, which is the classical barrier to capture without light. Any error in HSE06's gap passes into these energies. Stiff modes rule the phonons' mean energy, so the Huang–Rhys factor is a lower bound. In our tests in GaN, this method's emission peaks were 0.15 to 0.9 eV too low.", "The level (+2/+1) lies inside r²SCAN's own valence band, and would leave the gap if it moved with that edge to HSE06's. The charge −1 is stable by only 0.05 eV, which is within this method's error, so it may not be stable at all. Only the nearest neighbours are listed, so longer bonds may be left out. HSE06 often makes so wide a gap too narrow, by a few tenths of an eV or, in the widest, by over 2 eV, so levels may lie further from one edge or both than is given, and one just inside the true gap may be missed. The edges' error also passes into the formation energies of charged states, and of those with a shallow or localised carrier."], "on_the_method": {"known_error": "This sort of defect wasn't checked systematically, but donors' levels deeper than 0.1 eV were 0.4 eV from measured ones on average, and anion vacancies' 0.6 eV; formation energies were 0.5 eV off for Schottky and Frenkel pairs, nearly all in halides, and a like calculation of neutral oxygen vacancies was 0.8 eV off."}}, "run_times": {"this_property": ["Our DFT code, r²SCAN single point (12 atoms, 36 k-points): 13 s on 4 vCPUs (AMD EPYC).", "Our DFT code, HSE06 single point (12 atoms, 36 k-points): 69 s on 16 vCPUs (AMD EPYC).", "Our DFT code, r²SCAN single point with band energies (12 atoms, 4×4×4 k-mesh, bands at 4 k-points): 18 s on 4 vCPUs (AMD EPYC).", "Our DFT code, r²SCAN DFPT Γ-point phonons, permittivity and Born charges with their ground state (12 atoms, 60 k-points, 5×5×5 k-mesh for the density and further k-points of its own for the field's response): 1.8 min on 16 vCPUs (AMD EPYC).", "pydefect, finite-size charge corrections, 29 runs: 2 to 4 s each on 4 vCPUs (AMD EPYC), summing to 72 s.", "Its runs, timed or not, include those on the perfect crystal, and any on an element, but not those behind its hull of competing phases."]}}